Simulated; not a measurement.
{"formula": "K3LuIr2O9", "space_group": "P6_3/mmc", "property": "Mössbauer parameters", "of": {"nucleus": "193Ir"}, "method": {"name": "r²SCAN", "program": "dft", "known_error": "These runs use the DFT code's usual PAW data, as the ground state did."}, "notes": ["The hyperfine field rests on the calculated magnetic order, leaves out its orbital and dipolar parts, which can be as large, and isn't given as a value. It has hardly been tested at this nucleus, and may be several times off.", "Spin–orbit coupling is left out, which can move the gradients at and beside Lu and Ir. In our tests it moved some heavy elements' by next to nothing, and Bi's in Bi₂Se₃ by over half.", "The gradients are those of the magnetic state, whose order, uneven filling of the orbitals or slight distortion can give a site a gradient or an asymmetry that the structure's symmetry forbids.", "The gradient at Ir depends on how its open d shell is filled, which spin–orbit coupling, left out here, can change. In our tests on four salts of Fe with nearly degenerate d orbitals, the splittings were mostly 1.6 to 3 times too large.", "The remaining notes are on the crystal's structure and ground state.", "With spin–orbit coupling a gap in r²SCAN is usually too narrow, so it needn't be nearer the real one than the gap without.", "The magnetic orders were compared without spin–orbit coupling, which is strong on Ir, and can change which is lowest.", "r²SCAN can choose the wrong magnetic order, or give one to a crystal that really has none."], "caution": "The crystal's structure or ground state is in some doubt; see the notes after the results.", "values": {"sites": {"Ir": {"isomer_shift_mm_per_s": 0.81, "quadrupole_splitting_mm_per_s": -0.67, "Vzz_1e21_V_per_m2": -4.37, "asymmetry": 0, "Vzz_axis": "along c", "contact_hyperfine_field_T": null}}}, "structure": {"cell": {"a": 5.869, "c": 14.357}, "sites": [["K", "2b", 0, 0, 0.25], ["K", "4f", "1/3", "2/3", 0.104], ["Lu", "2a", 0, 0, 0], ["Ir", "4f", "1/3", "2/3", 0.6531], ["O", "6h", 0.5265, 0.053, 0.25], ["O", "12k", 0.1765, 0.353, 0.5848]], "relaxed_in": "r²SCAN", "starting_structure": "a guess, made by putting other elements into another crystal's structure, and relaxing or resizing it with learned potentials"}, "ground_state": {"method": "r²SCAN", "program": "dft", "energy_above_hull_meV_per_atom": 0, "magnetic_order": "antiferromagnetic", "kind_of_order_is_decided_in_this_method": false}, "notes_on_the_results": {"notes": ["The parameters are for atoms at rest. Velocities are for the γ ray of 73 keV. The splitting has the sign of eQVzz, for the ground level's tabulated quadrupole moment Q of +751 mb (Stone, IAEA, INDC(NDS)-0833, 2021).", "At Ir the calculation gives a contact hyperfine field of size 91.7 T.", "By Löwdin's projections in the DFT code, Ir's d orbitals hold 6.60 electrons, and dxy + dx²−y² − (dxz + dyz)/2 − dz² is +0.02, with z along the axis of Vzz. These counts move charge from anions to cations, so they compare only between sites with like neighbours, and to about 0.03 electron. A positive imbalance makes Vzz more positive, but uneven p orbitals, which aren't counted, often outweigh it.", "The isomer shift is against Ir metal, from the density at the nucleus by a straight line that is fitted to the measured shifts of 7 sites. So few sites make the known error itself unsure, and five of them are complex ions, which we calculated in salts of our own choice.", "The remaining notes are on the crystal's structure and ground state.", "The magnetic order is undecided, since the states that were compared may fill their orbitals differently.", "The ground state's band edges weren't searched for again with spin–orbit coupling, so its gap with that may be too wide.", "Without a U, the gap in r²SCAN of a compound with moments on an open d shell can be several times too narrow."]}, "run_times": {"this_property": ["r²SCAN single point with electric field gradients (30 atoms, 147 k-points, spin-polarised): 4.3 min on 16 vCPUs (Intel Xeon).", "r²SCAN single point (30 atoms, 147 k-points, spin-polarised): 2.5 min on 16 vCPUs (Intel Xeon).", "Together these used 1.8 vCPU-hours."]}}